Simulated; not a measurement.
{"fragment": "Cl", "formula": "Cl", "covered_by": "Br*, 12 in the cell, or 8.8 a nm²", "face": "C54-TiSi₂(111)", "about": "Part of a network of reactions for the thermal atomic layer deposition of TiSi2 on itself. The slab was cut from the crystal at rev-vdW-DF2's lattice (a = 4.805, b = 8.267, c = 8.541 Å), and is 6.9 Å thick, with its lowest 42% of atoms held and Si outermost. In rev-vdW-DF2 it had the lowest surface energy of 26 endings of 9 low-index faces that aren't polar, each in its smallest cell, at chemical potentials midway between those of the film's equilibria with its two neighbouring solids. In rev-vdW-DF2's tests of this slab with Cl, CO and an adatom, a finer k-mesh than the energies' moved an energy of adsorption by up to 0.01 eV (1.1%), a wider cell (where the site was the same) by 0.006 eV (0.5%), and more held layers by 0.04 eV (3.5%), where the percentages are of those energies' mean size. The film is taken to be this form of the crystal, though it may grow in another, or be amorphous.", "method": "Plane-wave PAW DFT in our DFT code. rev-vdW-DF2 made the structures and vibrations, from starts that learned potentials proposed, and r²SCAN+rVV10, optB88-vdW and RPBE are single points on those structures. optB88-vdW is close kin to rev-vdW-DF2, so their agreement shows little. RPBE has no dispersion, so it binds large fragments too weakly, to the slab and to each other. A star marks what is adsorbed. Energies are electronic, with no zero-point energy unless they say so. PET-MAD ran with D3 dispersion. The slab is Ti24Si48, with its lowest 30 atoms held, in a cell of 1.36 nm² by 22.5 Å, with a dipole correction. Its k-mesh is 2×2 shifted for structures and 3×3 for energies, which are extrapolated from a Gaussian smearing of 0.2 eV. Each energy had a search for lower electronic states. rev-vdW-DF2's also tested for a magnet, and the other methods have spin only where it found one. In a bond or a structure the slab's atoms are marked (s) and the layer's (l), and z is from the slab's highest atom under the layer alone. Atoms count as bonded within 1.22 times the sum of their covalent radii plus 0.1 Å, and hollows of different stacking aren't told apart. Wavenumbers are with the slab held still, so by the reduced mass the stretch of a bond to one of its atoms is too low, by up to about half where that atom is much the lighter. The layer is held still too, so the stretch of a heavy atom's bond to one of its light atoms can be several times too low. The layer's copies are spectators, and whatever the equation names is added to them. Every structure has that same count, which stay whole on the slab but are arranged anew, and its energy is taken against the layer alone, as its own search arranged it, which needn't be the lowest way. What is added can squeeze the spectators into the rest of a small cell, which can cost more than on a wide face at this coverage. Only a metal atom that is added, bare or in a complex, may bond to spectators, and not if one of its ligands is their like. Any other bond to one counts as another species, and so as another step. Whether such a layer would form, or last at a process's temperature, isn't tested here.", "the_layer_alone_in_rev-vdW-DF2": {"copies_by_their_bonds": {"Br to 1 Si and 1 Ti": 5, "Br to 1 Si": 4, "Br to 1 Si and 2 Ti": 2, "Br to 2 Si and 1 Ti": 1}, "it_rebuilds_the_face": "It moves atoms of the slab by up to about 1.8 Å."}, "known_errors": ["Against 9 binding energies of H, O and small molecules on Ru, Rh and Ir, derived from measurements, the mean absolute error was 0.33 eV (29% of the mean size) in rev-vdW-DF2, 0.49 (43%) in r²SCAN+rVV10, 0.33 (29%) in optB88-vdW and 0.29 (25%) in RPBE. In rev-vdW-DF2, all of them were too strong. RPBE's error is mostly that of NH₃ and two alkanes, which it binds too weakly or not at all. In rev-vdW-DF2, 7 differences between them of over 0.2 eV (0.61 on average) were 25% off, and 100% had the right sign. So rev-vdW-DF2 missed our pass mark (0.2 eV and 25%, with differences under 50% off and 85% right in sign). Trends between faces are barely tested. No measured case had a halogen, a precursor or a large ligand, or was on Mo or a compound.", "That check is of clean faces. Among spectators only two values were checked, water's binding among O on Ru and CO's barrier to burning among O on Rh (with 0.44 of a layer, against the measured 0.5), and the mean absolute error was 0.18 eV (20% of the mean size) in rev-vdW-DF2, 0.33 (37%) in r²SCAN+rVV10, 0.18 (21%) in optB88-vdW and 0.27 (30%) in RPBE. These are too few for a pass.", "A lower arrangement may exist. A fragment that is no step's reactant has seldom had such a start.", "Of 161 random states and tops on covered faces, a search twice as long from another seed found one lower by over 0.1 eV for 29 (18%), by 1.12 eV at most, and only a higher one for 25. It found one for 1 of the 2 that had none.", "In 14 random cases with no spin in the narrower cells, VASP's r²SCAN+rVV10 gave the saddles' heights over their two ends within 0.008 eV of this program's on average (1.0% of their mean size), and 0.04 eV at worst."], "search": "The learned potential PET-MAD relaxed 68 starts, and then 32 changes to the lowest. Some were set aside, as one of the slab's atoms left its site (4 starts); it bonded to a spectator (3 starts); two spectators came within bonding distance (1 start). Another learned potential relaxed the lowest again. DFT relaxed 5 of the proposed structures.", "reaction": "Cl(g) → Cl*", "its_energy_eV": {"covered": {"rev-vdW-DF2": -2.96, "r²SCAN+rVV10": -2.89, "optB88-vdW": -2.95, "RPBE": -2.25, "range": "0.71 eV, 26% of their mean size (0.07 eV without RPBE)", "signs": "agree"}, "clean": {"rev-vdW-DF2": -3.3, "r²SCAN+rVV10": -3.32, "optB88-vdW": -3.25, "RPBE": -2.87}}, "rise_from_the_clean_face_eV": {"rev-vdW-DF2": 0.34, "r²SCAN+rVV10": 0.43, "optB88-vdW": 0.31, "RPBE": 0.61, "range": "0.30 eV, 71% of their mean size (0.12 eV without RPBE)", "signs": "agree"}, "in_rev-vdW-DF2": {"bonded": "Cl to 1 Si", "bonded_on_the_clean_face": "Cl to 1 Si and 1 Ti", "bonds_to_the_slab_Å": {"Cl1–Si(s)": [2.1]}, "bader_charge_e": -0.71, "work_function_eV": {"the_layer_alone": 5.2, "with_it": 5.39}, "to_the_nearest_spectators_Å": ["Cl1–Br(l) 3.24", "Cl1–Br(l) 3.26", "Cl1–Br(l) 3.65"], "structure_Å": "Cl1 0.00 0.00 1.67; Si(s) -0.57 0.20 -0.34; Br(l) -1.30 2.53 0.13; Br(l) 2.38 -1.95 0.58; Br(l) -3.08 -1.75 0.77"}, "doubts": ["Some of these results are doubtful; see the notes after them."], "notes_on_the_results": {"doubts": ["Cl*, with the layer, moves an atom of the slab by about 2.21 Å, so it doesn't simply lie on the face as that was cut.", "In rev-vdW-DF2 1 of 5 starts of Cl* didn't stay as they were. The lowest of those moved an atom of the surface by 2.5 Å, 0.12 eV below the given state, which may be short-lived.", "The layer itself may not last. In rev-vdW-DF2 a structure of it in which one of the slab's atoms left its site lay 0.65 eV lower, and was set aside."]}, "run_times": ["a search for a fragment's layers with the learned potential PET-MAD (96 atoms): 2,700 s on 16 vCPUs (AMD EPYC).", "anneals by molecular dynamics, and relaxations with a learned potential, and not DFT (84 atoms): 110 s on one shared H100.", "relaxations with a learned potential, and not DFT, 2 runs (84 to 85 atoms): 1 to 3 s each on one shared H100.", "rev-vdW-DF2 relaxation of a slab in our DFT code, 10 runs (84 to 85 atoms): 79 to 283 s each on 16 vCPUs (AMD EPYC, Intel Xeon).", "rev-vdW-DF2 single point on a slab in our DFT code, with a search for lower electronic states, 3 runs (84 to 85 atoms): 52 to 287 s each on 16 vCPUs (AMD EPYC, Intel Xeon).", "a search for a fragment's poses with the learned potential PET-MAD (73 atoms): 40 s on 16 vCPUs (AMD EPYC).", "a search for a fragment's poses among spectators with the learned potential PET-MAD (85 atoms): 482 s on 16 vCPUs (Intel Xeon).", "r²SCAN+rVV10 single point on a slab in our DFT code, with a search for lower electronic states, 2 runs (84 to 85 atoms): 105 to 123 s each on 16 vCPUs (AMD EPYC).", "optB88-vdW single point on a slab in our DFT code, with a search for lower electronic states, 2 runs (84 to 85 atoms): 34 to 56 s each on 16 vCPUs (AMD EPYC).", "RPBE single point on a slab in our DFT code, with a search for lower electronic states, 2 runs (84 to 85 atoms): 25 to 43 s each on 16 vCPUs (AMD EPYC).", "rev-vdW-DF2 force constants of an adsorbate by finite differences in our DFT code (85 atoms): 177 s on 16 vCPUs (Intel Xeon)."]}